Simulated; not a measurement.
{"property": "adsorption energy", "adsorbate": "HfI4", "adsorbate_name": "hafnium tetraiodide", "adsorbate_formula": "HfI4", "surface": "α-quartz SiO₂(0001) with 9.7 geminal silanols per nm²", "series": ["Adsorption of compounds of Hf on α-quartz SiO₂(0001) with 9.7 geminal silanols per nm², changing the ligands", "Adsorption of the compounds MI4 on α-quartz SiO₂(0001) with 9.7 geminal silanols per nm², changing the central atom M", "Adsorption of HfI4 on hydroxylated SiO₂, changing its form and face"], "definition": "The energy of the slab with one adsorbate, less those of the relaxed clean slab and the free adsorbate, so that a negative one means binding. It has no zero-point, thermal or spin–orbit term.", "method": "Plane-wave PAW DFT, with a dipole correction and Gaussian smearing of 0.01 eV, extrapolated to none. r²SCAN+rVV10 relaxed the slabs at a cutoff of 570 eV with the Γ point. rev-vdW-DF2, RPBE-D3, HSE06-D3 and ωB97M-V are self-consistent single points on those structures, at 510 eV (570 for ωB97M-V). D3 is the dftd3 library's, with zero damping for RPBE and Becke–Johnson damping for HSE06. The free adsorbate is in a box, at Γ. The DFT code's cutoffs are the middle of a smooth edge, and its single points have its search for lower electronic states. The slab's runs have no spin, and that with the adsorbate was tested for a magnetic state.", "slab": "The slab was cut from the bulk crystal, with five planes of Si. Its lowest layers are held at the bulk's places, and their cut bonds are capped with OH. Its top was annealed with the learned potential PET-MAD-S 1.6, and r²SCAN+rVV10 then chose among several forms. Its cell has 35 Si, 84 O and 28 H, and one adsorbate on one side, which is 0.70 per nm².", "search": "The learned potential PET-MAD with D3 and another learned potential proposed poses from 208 starts and 48 further moves. DFT took a few steps in 9 trials, and went on to relax 3. The search was for the whole molecule, and didn't look for its reactions, whose products may lie much lower. Starts were put in contact, so a barrier may lie between the gas and a structure here.", "known_errors": "Against 14 measured energies of small molecules on hydroxylated silica, r²SCAN+rVV10 failed our check. It missed them by 0.51 eV on average (95% of their mean), mostly binding too strongly, and changes between like cases by 0.30 eV (326%). The other methods' errors in the energies were 83% in rev-vdW-DF2, 78% in RPBE-D3, 101% in HSE06-D3 and 93% in ωB97M-V. All but one of those cases set a powder against the best site of a small patch of glass, which has deep hollows and strained Si. They leave out additions across a Si–O bond, by a rule made after the first results. On quartz, the one crystal, r²SCAN+rVV10's error was 5%. None of those adsorbates had Hf or I. In 76 adsorptions of molecules on silicon and, less often, its oxide and nitride, mostly weak ones, the mean differences from our values corrected to CCSD(T) were 8% (0.05 eV) for r²SCAN+rVV10, 10% for rev-vdW-DF2, 12% for ωB97M-V, 15% for RPBE-D3 and 17% for HSE06-D3. In 70 random cases, two searches that were at least as thorough as this one differed by over 0.05 eV in five (by up to 1.2 eV, or about 50%), and in a sixth only one of them found a minimum with the molecule whole. So a lower structure is missed in a few per cent or more. In 25 cases, 1.3 to 2 times the area moved the energy by 0.02 eV on average (1%), and 0.19 at most. In 27 cases on nine crystalline faces, a slab half as thick again moved it by 0.01 eV on average (1%) and 0.08 at most, but on rutile TiO₂(110) the thickness moved it by up to 0.3 eV (12%).", "adsorption_energy_eV": {"r²SCAN+rVV10": -0.95, "rev-vdW-DF2": -0.67, "RPBE-D3": -0.67, "HSE06-D3": -1.1, "ωB97M-V": -1.09}, "agreement": "The 5 functionals agree on the sign. They span 0.43 eV, or 45% of r²SCAN+rVV10's value.", "log10_of_the_desorption_rate_per_s": {"about": "Only an estimate, which takes the binding energy for the barrier. Its prefactor of 1e16 per second is assumed, and could be off by two or three powers of ten. Each 0.1 eV of error in the energy is about another, and r²SCAN+rVV10 mostly binds too strongly, so the true rate is probably higher, and may lie outside the range. A reaction may come first.", "150 °C": {"r²SCAN+rVV10": 5, "range_over_the_functionals": [3, 8]}, "300 °C": {"r²SCAN+rVV10": 8, "range_over_the_functionals": [6, 10]}}, "in_r²SCAN+rVV10": {"geometry": {"about": "A bond here is a distance within 0.4 Å of the sum of two covalent radii, or 0.3 Å with H.", "binding": "Its Hf is bonded to 1 O of the surface. It accepts 1 hydrogen bond.", "bonds_to_the_surface": {"adsorbate Hf (which had bonds to 4 I) to surface O (which had bonds to 1 H and 1 Si)": {"ang": [2.35], "bond_index_ICOBI": [0.28]}}, "hydrogen_bonds_ang": [{"surface O–H···I": 2.68}], "height_of_its_lowest_I_over_the_outermost_O_ang": 2.31, "its_most_changed_bonds_free_and_adsorbed_ang": {"Hf–I": [[2.661, 2.723], [2.661, 2.708], [2.661, 2.706], [2.661, 2.689]]}, "largest_move_in_the_slab_but_for_H_ang": {"O": 0.43}, "shortest_distance_to_its_periodic_images_ang": 8.51}, "parts_of_the_energy_eV": {"straining_the_slab": 0.31, "straining_the_adsorbate": 0.43, "joining_the_two_in_those_shapes": -1.69}, "rVV10's_term_within_the_whole_eV": -0.55, "bader_charges_e": {"net_on_the_adsorbate's_atoms": 0.07, "at_its_closest_bonds_before_and_after": {"adsorbate Hf (which had bonds to 4 I)": [2.0, 2.11], "surface O (which had bonds to 1 H and 1 Si)": [-1.47, -1.5]}}, "dipole_of_the_free_adsorbate_debye": 0.01, "shift_of_the_vacuum_level_on_adsorption_eV": 0.43, "vibrations": {"about": "Harmonic and unscaled. The slab is fixed but for atoms bonded to the adsorbate (unless 6.5 or more times as heavy as their partner), so some modes are partly the slab's. The zero-point change is with all of it fixed. The adsorbed list has only modes with over 12% of their kinetic energy on the adsorbate, so it may lack the Hf–O stretching against the surface, in which mostly the slab's lighter atom moves. Modes against the surface are rough, and those under 100 cm⁻¹ aren't listed.", "free_per_cm": [218, 217, 217, 166], "adsorbed_per_cm": [205, 199, 194, 155], "change_of_zero_point_energy_on_adsorption_eV": 0.01}, "other_relaxed_structures": [{"binding": "Its Hf is bonded to 1 O of the surface. It accepts 1 hydrogen bond.", "closest_bonds": ["adsorbate Hf (which had bonds to 4 I) to surface O (which had bonds to 1 H and 1 Si), 2.37 Å"], "energy_from_the_same_zero_eV": -0.85}], "structure": {"about": "In Å, from the slab's nearest atom, with z along the outward normal.", "cell_ang": [[12.878, 0.0, 0.0], [-6.439, 11.153, 0.0], [0.0, 0.0, 30.0]], "adsorbate": ["Hf 0.07 0.05 2.35", "I 0.13 0.12 5.04", "I -1.64 2.14 2.04", "I 2.68 0.67 1.98", "I -0.88 -2.48 2.15"], "nearest_atoms_of_the_slab": ["O 0.00 0.00 0.00", "H 0.22 2.53 0.15", "H -0.95 -0.03 -0.26", "H 3.78 -1.44 -0.16", "H 5.05 0.52 -0.29", "H 0.07 -4.64 -0.17", "H 1.39 -2.75 -0.32", "H 2.85 3.32 -0.11", "O 4.73 -1.24 -0.20", "O 0.75 3.00 -0.50", "O 1.03 -4.48 -0.19", "H -1.82 4.97 -0.21", "O -3.62 -2.84 -0.22", "O -4.51 1.89 -0.20", "H -3.22 -1.09 -0.34", "O 2.17 0.36 -1.66", "Si 1.01 -0.64 -1.19", "O -2.80 -0.24 -0.58", "O 1.81 -1.91 -0.60", "O 3.79 3.54 -0.17", "H -4.17 3.67 -0.32", "O 5.45 1.38 -0.49", "O -1.95 -5.00 -0.51", "O -2.33 1.95 -1.72", "O -0.86 5.18 -0.22"]}}, "orbital_levels_from_the_vacuum_eV": {"about": "A thin slab's edges differ from a thick crystal's, and may be those of either face. An empty level within 1.2 eV of the vacuum is left out.", "r²SCAN+rVV10": {"clean_slab_over_the_whole_zone": {"highest_filled": -8.37, "lowest_empty": -1.91}, "free_adsorbate": {"highest_filled": -7.1, "lowest_empty": -3.16}, "with_the_adsorbate_on_the_mesh": {"highest_filled": -6.87, "lowest_empty": -3.49, "shares_of_those_on_the_adsorbate": [0.95, 0.92]}}, "HSE06": {"clean_slab_over_the_whole_zone": {"highest_filled": -9.29, "lowest_empty": -1.64}, "free_adsorbate": {"highest_filled": -7.51, "lowest_empty": -2.93}, "with_the_adsorbate_on_the_mesh": {"highest_filled": -7.26, "lowest_empty": -3.21, "shares_of_those_on_the_adsorbate": [0.96, 0.91]}}}, "runs_below": "They are those on the slab with its adsorbate, and any that ran out of memory. The references' had like inputs, and are left out with their warnings. The first steps were stopped after six on purpose, which the DFT code can call a failure.", "run_times": ["relaxations with a learned potential, and not DFT (152 atoms): 26 s on one shared H100.", "search for poses with the learned potential PET-MAD-S 1.6.0 and D3 (152 atoms): 1,368 s on 16 vCPUs (Intel Xeon).", "r²SCAN+rVV10 first steps from several poses in the DFT code, 3 runs (152 atoms): 243 to 843 s each on 8 vCPUs (AMD EPYC, Intel Xeon).", "r²SCAN+rVV10 relaxation (152 atoms): 148 s on 8 vCPUs (AMD EPYC).", "r²SCAN+rVV10 forces at displaced structures, for vibrations, in the DFT code (152 atoms): 870 s on 8 vCPUs (AMD EPYC).", "r²SCAN+rVV10 single point, 2 runs (152 atoms): 194 to 294 s each on 8 vCPUs (AMD EPYC).", "rev-vdW-DF2 and RPBE single points (152 atoms): 193 s on 8 vCPUs (Intel Xeon).", "HSE06 single point (152 atoms): 807 s on 8 vCPUs (Intel Xeon).", "run in the DFT code that needed more memory: 599 s on 8 vCPUs (Intel Xeon).", "ωB97M-V single point (152 atoms): 861 s on 16 vCPUs (AMD EPYC)."]}